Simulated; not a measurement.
{"step": "Ir(CH2CHCH2)2(CH2CHCH)* → Ir(CH2CHCH2)2* + CH2CHCH*", "face": "Ir(100)", "about": "Part of a network of reactions for the thermal atomic layer deposition of Ir on itself. The slab was cut from the crystal at rev-vdW-DF2's lattice (a = 3.859 Å), and is 7.7 Å thick, with its lowest 60% of atoms held. In rev-vdW-DF2 its surface energy is 22% above that of the lowest face that was tried, (111). In rev-vdW-DF2's tests of this slab with Cl, CO and an adatom, a finer k-mesh than the energies' moved an energy of adsorption by up to 0.009 eV (0.5%), a wider cell (where the site was the same) by 0.02 eV (0.9%), and more held layers by 0.06 eV (3.3%), where the percentages are of those energies' mean size. This face is as it was cut. A real clean Ir(100) takes on a denser, nearly hexagonal top layer, which many adsorbates undo, and which wasn't calculated.", "method": "Plane-wave PAW DFT in our DFT code. rev-vdW-DF2 made the structures and vibrations, from starts that learned potentials proposed, and r²SCAN+rVV10, optB88-vdW and RPBE are single points on those structures. optB88-vdW is close kin to rev-vdW-DF2, so their agreement shows little, and RPBE has no dispersion, so it binds large fragments too weakly. A star marks what is adsorbed. Each fragment is alone in its cell on a clean face, where a film that grows is crowded and rough. Energies are electronic, with no zero-point energy unless they say so. The slab is Ir125, with its lowest 75 atoms held, in a cell of 1.86 nm² by 25 Å, with a dipole correction. Its k-mesh is 2×2 shifted for structures and 3×3 shifted for energies, which are extrapolated from a Gaussian smearing of 0.2 eV. Each energy had a search for lower electronic states. rev-vdW-DF2's also tested for a magnet, and the other methods have spin only where it found one. Wavenumbers are with the slab held still, so by the reduced mass the stretch of a bond to one of its atoms is too low, by up to about half where that atom is much the lighter. Reactants and products are each at their lowest found, and apart, from runs that aren't among those timed here. Atoms count as bonded within 1.22 times the sum of their covalent radii plus 0.1 Å, and hollows of different stacking aren't told apart.", "search": "The learned potential PET-MAD began 32 scans, and refined the lowest, which it also tried at 24 other places. Another learned potential climbed from 32 copies of the lowest tops. DFT tried 4 of the lowest paths, and a lower one may exist. Moves between sites and conformers are taken to be faster than the step. One calculator jumped between all these structures, which is the likely cause of any warning on its trajectory's energy.", "known_errors": ["Against 15 barriers of small molecules on Ru, Rh, Ir and NiAl, derived from measurements (three are those of functionals that match molecular beams, one of them RPBE), the mean absolute error was 0.41 eV (46% of the mean size) in rev-vdW-DF2, 0.50 (55%) in r²SCAN+rVV10, 0.35 (39%) in optB88-vdW and 0.16 (18%) in RPBE. On average rev-vdW-DF2 put the 7 from the gas 0.56 eV (77%) too low, the 5 splittings on the surface 0.29 eV (31%) too low and the 3 recombinations 0.28 eV (22%) too high. In rev-vdW-DF2, 29 differences between them of over 0.2 eV (0.87 on average) were 58% off, and 86% had the right sign. So rev-vdW-DF2 missed our pass mark (0.2 eV and 25%, with differences under 50% off and 85% right in sign). RPBE met it. Trends between faces are barely tested. No measured case had a halogen, a precursor or a large ligand, or was on Mo or a silicide.", "In all 26 whole reactions that were checked against tabulated enthalpies (of metal halides, carbonyls and RuO₄), all four methods put the way from the gaseous precursor to the film too far uphill, by a mean 1.6 to 1.9 eV a molecule (47% to 57% of the mean size). Their spread doesn't show this error, and how it's shared among the steps is unknown.", "A random 162 steps were searched again on PET-MAD alone, about three times as hard and from another seed. In rev-vdW-DF2 its top was over 0.1 eV lower (about 14% of a typical barrier) in 24, and that much higher in 11. Only 10 of the lower ones were converged saddles that lead to the products, and those were at most 0.5 eV lower.", "As a test of the program alone, VASP made r²SCAN+rVV10 single points on the same structures for 1099 steps of smaller fragments without spin. Its barriers differed from our DFT code's by a mean 0.004 eV (0.6% of their mean size), and by at most 0.03."], "outcome": "The top is a saddle that was converged on DFT's forces, with a negative curvature along its mode. DFT relaxations from its two sides gave the structures before and after it. Those could stop at 0.05 eV/Å, so either may be a shelf and no true minimum.", "top_above_the_reactants_eV": {"rev-vdW-DF2": 0.34, "r²SCAN+rVV10": 0.33, "optB88-vdW": 0.31, "RPBE": 0.27, "range": "0.07 eV, 22% of their mean size (0.03 eV without RPBE)"}, "reaction_energy_eV": {"rev-vdW-DF2": -0.7, "r²SCAN+rVV10": -0.86, "optB88-vdW": -0.66, "RPBE": -0.7, "range": "0.20 eV, 27% of their mean size (0.20 eV without RPBE)", "signs": "agree"}, "rates": {"about": "By transition-state theory, at kT/h over the highest in free energy of the top and the two sides, with no tunnelling, diffusion or count of equivalent paths. Where two fragments meet, a constant is per site, and is to be multiplied by both coverages. The adsorbate's atoms vibrate harmonically on a rigid slab, with imaginary modes and those under 50 cm⁻¹ raised to that, which understates the entropy of what is loosely bound.", "°C": [200, 300, 400], "forward": {"rev-vdW-DF2_zero_point_change_to_the_top_eV": -0.02, "rev-vdW-DF2_prefactor_over_the_top_at_300_°C_per_s": "1.9e+13", "log10_rate_constant_per_s": {"rev-vdW-DF2": [9.8, 10.5, 10.9], "r²SCAN+rVV10": [10.0, 10.6, 11.0], "optB88-vdW": [10.2, 10.7, 11.2], "RPBE": [10.5, 11.1, 11.4], "range": [0.7, 0.6, 0.5], "range_without_RPBE": [0.4, 0.2, 0.3]}}, "backward": {"rev-vdW-DF2_zero_point_change_to_the_top_eV": 0.07, "rev-vdW-DF2_prefactor_over_the_top_at_300_°C_per_s": "1.5e+13", "log10_rate_constant_per_s": {"rev-vdW-DF2": [1.3, 3.4, 4.9], "r²SCAN+rVV10": [-0.2, 2.1, 3.8], "optB88-vdW": [2.0, 4.0, 5.4], "RPBE": [2.0, 3.9, 5.3], "range": [2.2, 1.9, 1.6], "range_without_RPBE": [2.2, 1.9, 1.6]}}}, "in_rev-vdW-DF2": {"apart": {"Ir(CH2CHCH2)2(CH2CHCH)*": "Ir to 4 Ir; C to 1 Ir (×6)", "Ir(CH2CHCH2)2*": "Ir to 4 Ir; C to 1 Ir (×4)", "CH2CHCH*": "C to 2 Ir (×2); C to 1 Ir; H to 1 Ir"}, "along_the_path": {"before": {"eV_against_the_top_on_the_structures_mesh": -0.32, "parting_Ir1–C18_Å": 2.1, "bonded": "Ir to 4 Ir; C to 1 Ir (×6)"}, "top": {"eV_against_the_top_on_the_structures_mesh": 0.0, "parting_Ir1–C18_Å": 2.6, "bonded": "Ir to 4 Ir; C to 1 Ir (×4); C to 2 Ir"}, "after": {"eV_against_the_top_on_the_structures_mesh": -0.31, "parting_Ir1–C18_Å": 3.21, "bonded": "Ir to 4 Ir; C to 1 Ir (×5); C to 2 Ir"}}, "at_the_top": {"bonds_to_the_slab_Å": {"Ir1–Ir(s)": [2.56, 2.69, 2.7, 2.81], "C2–Ir(s)": [2.15], "C10–Ir(s)": [2.15], "C18–Ir(s)": [2.08, 2.32], "C20–Ir(s)": [2.24], "C22–Ir(s)": [2.11]}, "own_bonds_Å": {"C2–C5": 1.48, "Ir1–C7": 2.15, "C5–C7": 1.43, "Ir1–C13": 2.18, "C10–C13": 1.48, "Ir1–C15": 2.15, "C13–C15": 1.43, "C18–C20": 1.44, "C20–C22": 1.48}, "bader_charge_e": -0.25, "bader_charges_e": {"Ir1": 0.27, "C2": -0.12, "C5": -0.06, "C7": -0.1, "C10": -0.11, "C13": -0.07, "C15": -0.11, "C18": -0.27, "C20": -0.07, "C22": -0.11}, "work_function_eV": {"clean": 5.81, "with_it": 4.83}, "d_band_centre_of_the_bonded_atoms_when_clean_eV": -2.03, "largest_move_of_a_slab_atom_Å": 0.17, "wavenumbers_cm-1": "117i 52 71 84 96 118 132 145 166 177 193 209 266 359 377 384 410 424 430 442 507 522 535 552 634 667 695 769 783 809 880 882 892 909 920 925 934 957 993 1009 1021 1030 1047 1051 1154 1162 1173 1182 1194 1202 1331 1334 1342 1372 1379 1383 1440 1450 2834 2911 2929 2959 2979 2984 2992 3002 3003 3006 3023 3030 3058 3085", "structure_Å": "Ir1 0.00 0.00 1.90; C2 3.43 -1.26 2.16; H3 3.97 -2.15 2.54; H4 3.93 -0.34 2.50; C5 2.03 -1.34 2.65; H6 1.61 -2.35 2.72; C7 1.44 -0.32 3.47; H8 2.05 0.57 3.65; H9 0.91 -0.66 4.36; C10 -2.18 -2.07 2.16; H11 -2.14 -3.16 2.28; H12 -3.24 -1.75 2.27; C13 -1.26 -1.35 3.06; H14 -0.61 -1.99 3.68; C15 -1.49 0.00 3.46; H16 -2.41 0.49 3.13; H17 -1.08 0.36 4.41; C18 1.14 2.33 1.76; H19 2.08 2.26 2.32; C20 0.36 3.49 2.13; H21 0.87 4.16 2.83; C22 -1.11 3.63 2.08; H23 -1.66 2.75 2.44; H24 -1.46 4.54 2.61; Ir(s) -1.57 -1.55 0.16; Ir(s) -1.53 1.19 0.04; Ir(s) 1.21 -1.53 0.04; Ir(s) 1.24 1.21 0.02; Ir(s) 3.89 -1.49 0.08; Ir(s) 1.21 3.96 0.11; Ir(s) -1.54 3.92 0.03"}}, "notes": ["Whatever has over nine atoms other than H is in a wider cell than the rest. Each energy is taken against its own cell's clean slab."], "run_times": ["a search for a fragment's poses with the learned potential PET-MAD (149 atoms): 1,761 s on 16 vCPUs (AMD EPYC).", "a search for a step's saddles with the learned potential PET-MAD (149 atoms): 3,173 s on 16 vCPUs (AMD EPYC).", "rev-vdW-DF2 search for a saddle and its ends in our DFT code, with the learned potential PET-MAD choosing the steps, 2 runs (149 atoms): 1,055 to 2,403 s each on 16 vCPUs (AMD EPYC, Intel Xeon).", "rev-vdW-DF2 relaxation of a slab in our DFT code (125 atoms): 186 s on 16 vCPUs (Intel Xeon).", "a run of our DFT code that needed more memory, 2 runs (125 to 149 atoms): 450 to 506 s each on 16 vCPUs (Intel Xeon).", "rev-vdW-DF2 single point on a slab in our DFT code, with a search for lower electronic states, 2 runs (125 to 149 atoms): 863 to 1,103 s each on 32 vCPUs (AMD EPYC, Intel Xeon).", "r²SCAN+rVV10 single point on a slab in our DFT code, with a search for lower electronic states, 2 runs (125 to 149 atoms): 405 to 1,076 s each on 16 vCPUs (AMD EPYC, Intel Xeon).", "optB88-vdW single point on a slab in our DFT code, with a search for lower electronic states, 2 runs (125 to 149 atoms): 155 to 180 s each on 16 vCPUs (AMD EPYC).", "RPBE single point on a slab in our DFT code, with a search for lower electronic states, 2 runs (125 to 149 atoms): 144 to 231 s each on 16 vCPUs (AMD EPYC, Intel Xeon).", "rev-vdW-DF2 single point on a slab in our DFT code, with a search for lower electronic states (125 atoms): 291 s on 16 vCPUs (Intel Xeon).", "searches for saddles and their ends with a learned potential, and not DFT (149 atoms): 27 s on one shared H100.", "rev-vdW-DF2 force constants of an adsorbate by finite differences in our DFT code, 4 runs (149 atoms): 1,488 to 3,008 s each on 16 vCPUs (AMD EPYC, Intel Xeon)."]}